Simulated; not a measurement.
{"formula": "Na2CdGe2Se6", "space_group": "Cc", "property": "the gap and the moments in a hybrid functional", "method": {"name": "a hybrid functional, starting from the crystal as relaxed in r²SCAN+rVV10", "program": "dft", "settings": {"hybrid": "B3LYP"}, "run_in": "B3LYP", "as_run": ["The DFT code calculated the crystal as relaxed in r²SCAN+rVV10, with no atom moved, in B3LYP, which has 20% exact exchange at every range, with parameters fitted to molecules."], "in_general": "Bands and any moments are made self-consistent in the hybrid from the ground state's magnetic order, with atoms held and without spin–orbit coupling. The less a crystal screens, the more exact exchange it needs. In our tests against 125 nonmagnetic solids' measured gaps, HSE06 was mostly nearer where PBE0 gave under 5 eV, which averaged 0.5 too wide. PBE0 was nearer above. Beyond 6.5 eV both fell short. The DFT code gives the levels and the moments, and our own scripts find the band edges among them."}, "notes": ["The DFT code calculated the crystal as relaxed in r²SCAN+rVV10, with no atom moved, in B3LYP, which has 20% exact exchange at every range, with parameters fitted to molecules."], "structure": {"cell": {"a": 7.542, "b": 13.22, "c": 12.11, "beta": 98.49}, "sites": [["Na", "4a", 0, 0.0042, 0], ["Na", "4a", 0.1095, 0.3009, 0.633], ["Cd", "4a", 0.1692, 0.2515, 0.2906], ["Ge", "4a", 0.0483, 0.3599, 0.0106], ["Ge", "4a", 0.3589, 0.0228, 0.7623], ["Se", "4a", 0.0892, 0.0581, 0.2732], ["Se", "4a", 0.1279, 0.4333, 0.8438], ["Se", "4a", 0.3158, 0.3449, 0.1322], ["Se", "4a", 0.3433, 0.1884, 0.8182], ["Se", "4a", 0.3755, 0.2865, 0.4835], ["Se", "4a", 0.3898, 0.0034, 0.0697]], "relaxed_in": "r²SCAN+rVV10", "starting_structure": "a measured one from the Crystallography Open Database"}, "values": {"band_gap_by_B3LYP_in_eV": 2.72}, "notes_on_the_results": {"notes": ["Band gap (B3LYP): 2.72 eV, direct, at Γ. r²SCAN+rVV10's own gap is 1.91 eV, and direct."]}, "run_times": {"this_calculation": ["B3LYP single point with band energies (22 atoms, 18 k-points, bands at 4 k-points): 57 s on 32 vCPUs (AMD EPYC)."]}}